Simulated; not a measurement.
{"formula": "LiMnInF6", "space_group": "P4_2nm", "property": "magnetocrystalline anisotropy and orbital moments", "method": {"name": "r²SCAN with spin–orbit coupling, in the projected form, by second variation, without the spins' canting", "program": "dft", "known_error": "On insulators with first-row d³ or high-spin d⁵ ions in our tests, it missed the measured anisotropy by up to 0.35 meV per magnetic atom. On eight of those in the DFT code, second variation missed by up to 0.13 meV, which was half of that crystal's measured value, and gave the wrong sign for one with a tiny anisotropy. r²SCAN has no unique form for spins that can tilt. On 60 random magnets with small cells, in the DFT code but with older PAW data and coarser k-meshes, the spin–orbit part in its multicollinear form, which we trust less, differed from the projected form's by a median of 21%, and had the other sign for 6."}, "notes": ["These values belong to the calculated collinear order, which may well not be the real one, and another order would have others.", "The anisotropy is for 0 K, and includes the dipolar energy.", "An element's sites are numbered as they come in the structure.", "The remaining notes are on the crystal's structure and ground state.", "In our tests on five chlorides and bromides, the gap in r²SCAN with a U was up to 1.5 eV too narrow. We have tested no fluoride, whose gap may be several eV too narrow.", "r²SCAN+U can choose the wrong magnetic order, or give one to a crystal that really has none."], "caution": "Some of these results are doubtful; see the notes after them.", "structure": {"cell": {"a": 4.831, "c": 9.667}, "sites": [["Li", "2a", 0, 0, 0], ["Mn", "2a", 0, 0, 0.3313], ["In", "2a", 0, 0, 0.6652], ["F", "4c", 0.1932, 0.1932, 0.832], ["F", "4c", 0.1957, 0.1957, 0.1616], ["F", "4c", 0.2001, 0.2001, 0.5018]], "relaxed_in": "r²SCAN+U (U = 1.7 eV on Mn)", "starting_structure": "a calculated one from the Alexandria database"}, "values": {"anisotropy_constant_MJ_per_m3": 0.0022, "anisotropy_energy_meV_per_magnetic_atom": 0.0015, "easy_axis": "c", "direction_is_clear_of_the_known_error": false, "spin_magnetisation_T": 0.52}, "ground_state": {"method": "r²SCAN+U", "program": "dft", "energy_above_hull_meV_per_atom": 16, "magnetic_order": "ferromagnetic", "kind_of_order_is_decided_in_this_method": false}, "notes_on_the_results": {"notes": ["Spin–orbit coupling is added to the collinear state by second variation. In r²SCAN the spin moments within atomic spheres are Mn 4.24, F1 0.03, F2 0.03, F3 0.03 μB. This calculation leaves out the U, so its moments and gap differ from the ground state's. Without spin–orbit coupling, and on a rough k-mesh, the gap is about 2.2 eV.", "The easy axis comes out as c. Spins at right angles to it, along a, cost 0.0015 meV per magnetic atom more, so K = 0.0022 MJ/m³, to within about 0.0001 from the k-points and their smearing. K is less than semilocal functionals usually miss by in an insulator, so which direction is easier isn't settled.", "In meV per magnetic atom, the energy along a less that along c is made of +0.0080 from spin–orbit coupling in second variation and −0.0065 from the dipolar fields between the atoms (without a sample's shape). Half the change in each element's spin–orbit energy is Li +0.0000, Mn +0.0080, In +0.0016, F −0.0014. That splits what two elements cause together equally between them, and would add up to the first part if second order were exact.", "Orbital moments projected on orthogonalised (Löwdin) atomic orbitals are all under 0.002 μB.", "The anisotropy field 2|K|/M would be 0.0106 T and the hardness 0.10, but no field, magnetic hardness or energy product is given as a value, since K's sign isn't settled.", "The dipolar part is summed over the spin density of the run without spin–orbit coupling. It leaves out each atom's field on itself, taking an atom to be all the points that lie nearest to it. With touching spheres as the atoms, it would be −0.0127 meV per magnetic atom, in place of −0.0065.", "In its projected form, r²SCAN sees the spin density only along the direction that is being tested, so a tilt of the spins away from that direction has no exchange field. Symmetry lets the spins cant when they lie along some of these directions. The projected form leaves out the energy of that canting, which can exceed the whole anisotropy, and reverse its sign. Second variation in the multicollinear form, which includes canting but can also give an ion a false anisotropy, above all one of spin ½, would make the whole energy along a less that along c +0.0084 meV per magnetic atom, in place of +0.0015.", "The finest k-mesh has 600 points, with a smearing of 0.05 eV. The directions are compared by their free energies at that smearing. The PAW data and the cutoff, of 627 eV, are the defaults of the DFT code.", "The remaining notes are on the crystal's structure and ground state.", "The crystal lies 16 meV per atom above another structure of this formula, one from OQMD in space group P321.", "The magnetic order is undecided, since the lowest states are too close to rank with confidence.", "The gap depends on the order: in r²SCAN+U and on the same k-points, another state, with opposed spins and no net moment, has a gap that is 0.25 eV wider."]}, "run_times": {"this_property": ["r²SCAN single point (18 atoms, 75 k-points, spin-polarised): 31 s on 4 vCPUs (Intel Xeon).", "NumPy and SciPy, dipolar sum over the spin density: 21 s on 4 vCPUs (Intel Xeon).", "r²SCAN single point with force-theorem magnetic anisotropy, continued from the converged state, 2 runs (18 atoms, 75 k-points, 600-point k-mesh for the non-self-consistent bands, spin-polarised): 4.4 to 4.8 min each on 4 vCPUs (Intel Xeon).", "Together these used 40 vCPU-minutes."]}}